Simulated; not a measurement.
{"formula": "WSeS", "space_group": "P-3m1", "property": "point defect", "of": {"defect": "S on W's site"}, "method": {"name": "HSE06 supercell at one k-point, with the atoms held where r²SCAN+rVV10 left them after a search in PBEsol, and corrected for its size", "program": "VASP 6.6.1, with our DFT code for the band gap and the permittivities, and pydefect 0.10.1 for the correction", "known_error": "This sort of defect wasn't checked systematically, but donors' levels deeper than 0.1 eV were 0.3 eV from measured ones on average, and anion vacancies' 0.5 eV."}, "notes": ["Charges from +2 to −2 were calculated, in a supercell of 54 atoms whose images lie 9.7 Å apart. There, at one mean-value k-point, away from Γ, VASP relaxed 17 defect structures with PBEsol, and then, with r²SCAN+rVV10, the best at each charge that the defect held. A relaxation stops, often at its first step in the second functional, once it is predicted to gain under 4 meV more in the first or 8 meV in the second, and that gain is counted. One that runs out of steps may have up to 50 meV left. The size correction (after Kumagai and Oba) uses a static permittivity of 5.9 to 14.1 by axis.", "Only the nearest neighbours are listed, so longer bonds may be left out."], "caution": "The crystal's structure or ground state is in some doubt; see the notes after the results.", "structure": {"cell": {"a": 3.234, "c": 12.83}, "sites": [["W", "2d", "1/3", "2/3", 0.2402], ["Se", "2d", "1/3", "2/3", 0.6274], ["S", "2d", "1/3", "2/3", 0.879]], "relaxed_in": "r²SCAN+rVV10", "starting_structure": "a calculated one from the Materials Project"}, "values": {"host_band_gap_eV": 1.39, "stable_charges": [0, -1], "transition_levels": [{"charges": "0/-1", "above_valence_band_eV": 0.86, "below_conduction_band_eV": 0.53}]}, "ground_state": {"method": "r²SCAN+rVV10", "program": "our DFT code", "energy_above_hull_meV_per_atom": 11, "magnetic_order": "none"}, "notes_on_the_results": {"notes": ["VASP then ran HSE06 on four of the defect's structures and on the perfect cell, with the atoms held. Those are the states that were stable in r²SCAN or might become so, and the hybrid hasn't tested any other charge. The valence-band top is the perfect cell's highest level, moved by r²SCAN's step from its k-point to the true top, and the gap of 1.4 eV is HSE06's by our DFT code. These values leave out spin–orbit coupling, which narrows the ground state's gap by 0.05 eV.", "As the Fermi level rises through the gap, the defect's charge goes from 0 to −1. (0/−1) lies 0.86 eV above the valence-band top and 0.53 eV below the conduction-band bottom. No positive state was found to be stable in the gap (though the crossing (+1/0) lies only 0.13 eV inside the valence band).", "Counting from the valence-band top, the study from r²SCAN+rVV10's energies, in the same gap, has (0/−1) at 0.76 eV; (−1/−2) at 1.34 eV.", "At a charge of 0, it has 2 S at 2.30 Å, 2 Se at 2.43 Å and 2 W at 2.61 Å, where W had 3 S at 2.41 Å and 3 Se at 2.52 Å (of which 1 Se is now 3.41 Å away and 1 S is now 2.93 Å away), and lies 0.8 Å off the site. At a charge of −1, with one unpaired electron and 69% of the atoms' spin on two W, it has 2 S at 2.30 Å, 2 Se at 2.45 Å and 2 W at 2.61 Å, where W had 3 S at 2.41 Å and 3 Se at 2.52 Å (of which 1 Se is now 3.32 Å away and 1 S is now 3.02 Å away), and lies 0.8 Å off the site.", "The remaining notes are on the crystal's structure and ground state.", "Only estimates put some other structures of this formula higher, so one may still be lower. They rest on stored DFT results in VASP's r²SCAN+rVV10, shifted by a fit to the scale of our DFT code's r²SCAN+rVV10. Only the shift depends on structures that a learned potential relaxed.", "At its size, the gap in r²SCAN+rVV10 is typically 20 to 40% too narrow, by our tests, and can be under half the real one."]}, "run_times": {"this_property": ["Our DFT code, r²SCAN single point, 2 runs (6 atoms): 6 s (98 k-points) and 8 s (432 k-points) on 4 vCPUs (AMD EPYC).", "Our DFT code, r²SCAN single point with band energies, 4 runs (6 atoms): from 5 s (225 k-points, bands at 4 k-points) to 11 s (98 k-points, bands at 96 k-points) on 4 vCPUs (AMD EPYC), summing to 30 s.", "Our DFT code, HSE06 single point with band energies (6 atoms, 225 k-points, bands at 4 k-points): 71 s on 16 vCPUs (Intel Xeon).", "Our DFT code, r²SCAN DFPT Γ-point phonons, permittivity and Born charges with their ground state (6 atoms, 225 k-points, further k-points of its own for the field's response): 32 s on 4 vCPUs (AMD EPYC 9R45).", "pydefect, finite-size charge corrections, 18 runs: 2 to 4 s each on 4 vCPUs, summing to 46 s.", "Its runs, timed or not, include those on the perfect crystal, and the semilocal search for the defect's structures."]}}